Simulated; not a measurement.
{"formula": "CdSiAs2", "space_group": "I-42d", "property": "pair of antisites", "of": {"defect": "Cd and Si on each other's sites", "charge": 0}, "method": {"name": "r²SCAN supercell, relaxed in a fixed cell", "program": "dft", "known_error": "It wasn't checked against measurement; in seven tests a larger cell changed it by up to 0.34 eV, and may change it by more where the two atoms aren't neighbours or leave their sites."}, "notes": ["Two nearby atoms of unlike elements, from among As, Cd and Si, were exchanged in a supercell of 64 atoms that repeats every 11.8 Å, and all atoms were relaxed in the fixed cell.", "Only the neutral defect was calculated, though in a crystal with a gap a charged one may cost less."], "values": {"energy_to_exchange_two_nearby_atoms_eV": 1.82}, "structure": {"cell": {"a": 5.918, "c": 10.937}, "sites": [["Cd", "4a", 0, 0, 0], ["Si", "4b", 0, 0, 0.5], ["As", "8d", 0.2905, 0.25, 0.125]], "relaxed_in": "r²SCAN", "starting_structure": "a calculated one from the Materials Project"}, "ground_state": {"method": "r²SCAN", "program": "dft", "energy_above_hull_meV_per_atom": 0, "magnetic_order": "none"}, "notes_on_the_results": {"notes": ["The cheapest pair is Cd–Si (4.18 Å), whose exchange takes 1.82 eV.", "The mean distance to the atoms that were nearest to each site goes from 2.65 to 2.44 Å with Si on Cd's site (4 As) and from 2.37 to 2.57 Å with Cd on Si's site (4 As).", "The crystal's gap in r²SCAN is 1.09 eV, and the swap leaves no level deep in it, and no free electrons or holes.", "A learned potential (PET-OMat) gave DFT its first guesses, and found no other low minimum by pushing the atoms around this pair, leaving aside any in which it goes back. Also relaxed: As–Si (2.37 Å), 0.01 eV higher; Cd–Si (4.03 Å), 0.13 eV higher. A further pair was relaxed only with that potential, which can't rule out As–Cd (2.65 Å).", "The remaining notes are on the crystal's structure and ground state.", "At its size, the gap in r²SCAN is typically 20 to 40% too narrow, by our tests, and can be under half the real one."]}, "run_times": {"this_property": ["The learned potential PET-OMat, relaxations of a supercell with an antisite pair (64 atoms, 4 defect positions): 35 s on 16 vCPUs (AMD EPYC).", "r²SCAN relaxation in a fixed cell, 4 runs (64 atoms, 9 k-points): from 60 s (4 steps) to 75 s (5 steps) on 16 vCPUs (AMD EPYC), summing to 4.3 min.", "r²SCAN single point, 9 runs (64 atoms): from 60 s (16 k-points) to 1.7 min (9 k-points, spin-polarised) on 16 vCPUs (AMD EPYC), summing to 12 min.", "r²SCAN single point, 2 runs (8 atoms): 9 s (72 k-points) and 11 s (128 k-points) on 4 vCPUs (AMD EPYC).", "Together these used 4.4 vCPU-hours.", "Its runs, timed or not, include those on the perfect crystal."]}}